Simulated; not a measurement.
{"series": "Ta(CH3)3Cl2* + H* → Ta(CH3)2Cl2* + CH4* on Al₃Ta(110)", "what_changes": "the layer that covers the face", "about": "These values are gathered from the members' own records, and the series may have further members that aren't given here. A pair of members is compared in the methods that have both. The methods disagree on it if two put it in opposite orders, each by more than any stated margin, and it's otherwise too close to tell if one is within that margin. Signs are counted likewise. A percentage is null where the mean size is within the margin. Agreement between methods doesn't show that they're right.", "quantities": [{"quantity": "the top above the reactants, in eV", "methods_and_checks": ["Plane-wave PAW DFT. rev-vdW-DF2 made the structures and vibrations, from starts that learned potentials proposed, and r²SCAN+rVV10, optB88-vdW and RPBE are single points on those structures. optB88-vdW is close kin to rev-vdW-DF2, so their agreement shows little. RPBE has no dispersion, so it binds large fragments too weakly, to the slab and to each other. A star marks what is adsorbed. Energies are electronic, with no zero-point energy unless they say so. PET-MAD ran with D3 dispersion. A covered cell keeps its whole layer, and no barrier to getting through that is counted. Against 15 barriers of small molecules on Ru, Rh, Ir and NiAl, derived from measurements (three are those of functionals that match molecular beams, one of them RPBE), the mean absolute error was 0.41 eV (46% of the mean size) in rev-vdW-DF2, 0.50 (55%) in r²SCAN+rVV10, 0.35 (39%) in optB88-vdW and 0.16 (18%) in RPBE. On average rev-vdW-DF2 put the 7 from the gas 0.56 eV (77%) too low, the 5 splittings on the surface 0.29 eV (31%) too low and the 3 recombinations 0.28 eV (22%) too high. In rev-vdW-DF2, 29 differences between them of over 0.2 eV (0.87 on average) were 58% off, and 86% had the right sign. So rev-vdW-DF2 missed our pass mark (0.2 eV and 25%, with differences under 50% off and 85% right in sign). RPBE met it. Trends between faces are barely tested. No measured case had a halogen, a precursor or a large ligand, or was on Mo or a silicide. That check is of clean faces. Among spectators only two values were checked, water's binding among O on Ru and CO's barrier to burning among O on Rh (with 0.44 of a layer, against the measured 0.5), and the mean absolute error was 0.18 eV (20% of the mean size) in rev-vdW-DF2, 0.33 (37%) in r²SCAN+rVV10, 0.18 (21%) in optB88-vdW and 0.27 (30%) in RPBE. These are too few for a pass."], "members": [{"member": "none", "rev-vdW-DF2": 0.12, "r²SCAN+rVV10": 0.12, "optB88-vdW": 0.24, "RPBE": 0.73}, {"member": "H*, 24 in the cell, or 17.2 a nm²", "note": "Its own record lists doubts. ", "rev-vdW-DF2": 2.69, "r²SCAN+rVV10": 3.09, "optB88-vdW": 2.87, "RPBE": 2.25}], "agreement": {"margin": 0.05, "all methods but RPBE": {"on_each_member's_sign": {"agree": 2, "disagree": 0}, "on_each_pair's_order": {"agree": 1, "disagree": 0}}, "all methods": {"on_each_member's_sign": {"agree": 2, "disagree": 0}, "on_each_pair's_order": {"agree": 1, "disagree": 0}}, "r²SCAN+rVV10 against rev-vdW-DF2": {"on_each_member's_sign": {"agree": 2, "disagree": 0}, "on_each_pair's_order": {"agree": 1, "disagree": 0}, "mean_difference": 0.2, "mean_absolute_difference_as_percent_of_the_mean_size": 14.2, "mean_absolute_difference_in_changes_between_members_as_percent_of_their_mean_size": 15.6}, "optB88-vdW against rev-vdW-DF2": {"on_each_member's_sign": {"agree": 2, "disagree": 0}, "on_each_pair's_order": {"agree": 1, "disagree": 0}, "mean_difference": 0.15, "mean_absolute_difference_as_percent_of_the_mean_size": 10.7, "mean_absolute_difference_in_changes_between_members_as_percent_of_their_mean_size": 2.3}, "RPBE against rev-vdW-DF2": {"on_each_member's_sign": {"agree": 2, "disagree": 0}, "on_each_pair's_order": {"agree": 1, "disagree": 0}, "mean_difference": 0.085, "mean_absolute_difference_as_percent_of_the_mean_size": 37.4, "mean_absolute_difference_in_changes_between_members_as_percent_of_their_mean_size": 40.9}}}]}